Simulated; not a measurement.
{"formula": "Cs3TlMg2Br8", "space_group": "P-3m1", "property": "spin–orbit splittings at the band edges", "method": {"name": "r²SCAN with spin–orbit coupling", "program": "dft", "known_error": "In our tests on 11 semiconductors with no atom heavier than tellurium, r²SCAN's split-off energies were typically 5% under the measured ones (in Carrier and Wei, arXiv:cond-mat/0403409), while its gaps are usually too narrow, and its spin splittings have had only one test against measurement (Sakano et al., arXiv:1205.3005)."}, "notes": ["The bands, and so the gap, were made self-consistent with spin–orbit coupling, with no atom moved.", "The crystal has an inversion, which with time reversal keeps every level twofold, so no band's spins are split.", "The ground state's gap with the coupling is from another run, whose band edges were sought in another way.", "Coordinates of k are in the reciprocal axes of the conventional cell.", "The remaining notes are on the crystal's structure and ground state.", "Without spin–orbit coupling, the gap in r²SCAN+rVV10 of a halide of Tl or Pb is typically about 10% too narrow.", "With spin–orbit coupling a gap in r²SCAN+rVV10 is usually too narrow, so it needn't be nearer the real one than the gap without."], "values": {"r²SCAN_gap_without_the_coupling_eV": 4.54, "r²SCAN_gap_with_the_coupling_eV": 4.06, "valence_top_at": "K", "conduction_bottom_at": "near k = (0, 0, 0.17)", "valence_spin_splitting_meV": 0, "valence_spin_splitting_coefficient_α_eV_Å": 0, "conduction_spin_splitting_meV": 0, "conduction_spin_splitting_coefficient_α_eV_Å": 0}, "structure": {"cell": {"a": 7.869, "c": 10.238}, "sites": [["Cs", "1a", 0, 0, 0], ["Cs", "2d", "1/3", "2/3", 0.3882], ["Tl", "1b", 0, 0, 0.5], ["Mg", "2d", "1/3", "2/3", 0.815], ["Br", "2d", "1/3", "2/3", 0.0522], ["Br", "6i", 0.1694, 0.8306, 0.7072]], "relaxed_in": "r²SCAN+rVV10", "starting_structure": "a calculated one from the Alexandria database"}, "ground_state": {"method": "r²SCAN+rVV10", "program": "dft", "energy_above_hull_meV_per_atom": 78, "magnetic_order": "none"}, "notes_on_the_results": {"notes": ["Without the coupling, neither edge is a threefold level that lies clear of the other bands, so no split-off energy is given."]}, "run_times": {"this_property": ["r²SCAN single point, 2 runs (14 atoms): 13 s (18 k-points) and 21 s (100 k-points) on 4 vCPUs (Intel Xeon).", "r²SCAN single point with band energies, 2 runs (14 atoms, 18 k-points): 8 s (bands at 31 k-points) and 12 s (bands at 46 k-points) on 16 vCPUs (Intel Xeon).", "r²SCAN single point with band energies (14 atoms, 18 k-points, bands at 12 k-points): 21 s on 4 vCPUs (Intel Xeon).", "r²SCAN+SOC single point with band energies (14 atoms, 18 k-points, with a search for the band edges over many further k-points): 12 s on 16 vCPUs (Intel Xeon).", "Together these used 12 vCPU-minutes."]}}